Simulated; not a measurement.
{"formula": "Ca2ScTaO6", "space_group": "P2_1/c", "property": "lattice thermal conductivity", "of": {"temperature_K": 600}, "method": {"name": "the phonons' Boltzmann equation with three-phonon, four-phonon and isotope scattering, and wave-like tunnelling between branches, on forces from r²SCAN", "program": "The DFT code, phono3py 4.13 and FourPhonon 1.3, with our own scripts for the force constants", "known_error": "In our test of r²SCAN near 300 K on 7 crystals with such strongly damped phonons, it was typically a factor of 1.4 from the measured value, and mostly too low."}, "notes": ["The crystal is taken as perfectly ordered, and any mixing of its elements on one kind of site, as in a solid solution, would usually lower the conductivity, and greatly if their masses differ widely.", "The conductivity is a mean over directions, for the perfect lattice as it is at 0 K, whether or not that survives to this temperature.", "The force constants were fitted to the forces in 70 randomly displaced supercells, with Born charges found by perturbation theory with r²SCAN.", "The strongest bonds set the cubic forces' share, which says little of a loosely held atom.", "The carriers' medians are weighted by the heat that each mode carries, and that of the free path needn't be the product of the other two. These medians follow whichever modes still carry the heat, so more scattering can raise them.", "Branches are counted from the lowest at each wavevector.", "The phonons' mesh has 315 wavevectors, and a listed mode's share of the heat is that of all its equivalent wavevectors together. The modes nearest Γ also stand for the longer waves that the mesh misses, so their shares, and those of the lowest frequencies, depend on the mesh.", "Tunnelling between branches is in the conductivity, and is left out of the shares of the heat and of the medians.", "An element's sites are numbered in the order in which the structure lists them.", "Wavevectors q are in the reciprocal axes of the conventional cell.", "The values leave out spin–orbit coupling.", "The remaining notes are on the crystal's structure and ground state.", "In a wide-gap oxide of Ti, V, Nb, Ta, Mo or W, the gap in r²SCAN is typically 0 to 15% below the measured edge of absorption, by our tests."], "caution": "Some of these results are doubtful; see the notes after them.", "values": {"conductivity_W_per_m_K": 2.8, "conductivity_by_axis_W_per_m_K": {"a": 2.8, "b": 2.6, "c": 2.8}, "isotopically_pure_conductivity_W_per_m_K": 2.8, "conductivity_in_100_nm_grains_W_per_m_K": 2.4, "conductivity_by_axis_within_one_100_nm_grain_W_per_m_K": {"a": 2.4, "b": 2.3, "c": 2.5}, "frequency_below_which_heat_is_carried_in_100_nm_grains_cm-1": {"50%": 82, "90%": 293}, "percent_of_heat_by_the_lowest_three_branches_in_100_nm_grains": 65, "lattice_thermal_diffusivity_mm2_per_s": 0.87, "isochoric_heat_capacity_MJ_per_m3_K": 3.18, "heat_carriers": {"median_free_path_nm": 15, "median_speed_km_per_s": 3.5, "median_lifetime_ps": 3.4, "percent_of_heat_capacity_that_carries_half_the_heat": 0.47}, "frequency_below_which_heat_is_carried_cm-1": {"50%": 72, "90%": 269}, "percent_of_heat_by_frequency_cm-1": {"0 to 50": 25, "50 to 100": 46, "100 to 150": 10, "150 to 200": 5, "200 to 250": 3, "250 to 300": 3, "300 to 350": 3, "350 to 400": 2, "over 400": 3}, "percent_of_heat_by_branch": {"1": 27, "2": 22, "3": 23, "4": 3, "5": 3, "6": 1, "7 to 60": 21}, "modes_that_carry_the_most_heat": [{"branch": 3, "at": "q = (1/9, 0, −1/45)", "equivalent_wavevectors": 2, "frequency_cm-1": 54, "speed_km_per_s": 6.7, "lifetime_ps": 8.4, "percent_of_heat": 3.5}, {"branch": 3, "at": "q = (1/9, 0, −2/9)", "equivalent_wavevectors": 2, "frequency_cm-1": 58, "speed_km_per_s": 6.7, "lifetime_ps": 7.2, "percent_of_heat": 3.2}, {"branch": 3, "at": "q = (0, 1/7, 0)", "equivalent_wavevectors": 2, "frequency_cm-1": 61, "speed_km_per_s": 6.8, "lifetime_ps": 6.0, "percent_of_heat": 3.1}, {"branch": 1, "at": "q = (1/9, 0, −1/45)", "equivalent_wavevectors": 2, "frequency_cm-1": 32, "speed_km_per_s": 4.0, "lifetime_ps": 20, "percent_of_heat": 2.9}, {"branch": 3, "at": "q = (0, 0, 1/5)", "equivalent_wavevectors": 2, "frequency_cm-1": 62, "speed_km_per_s": 7.0, "lifetime_ps": 5.5, "percent_of_heat": 2.6}, {"branch": 3, "at": "q = (0, 1/7, 1/5)", "equivalent_wavevectors": 4, "frequency_cm-1": 86, "speed_km_per_s": 6.3, "lifetime_ps": 3.8, "percent_of_heat": 2.6}, {"branch": 1, "at": "q = (1/9, 0, −2/9)", "equivalent_wavevectors": 2, "frequency_cm-1": 35, "speed_km_per_s": 4.0, "lifetime_ps": 16, "percent_of_heat": 2.5}, {"branch": 3, "at": "q = (1/9, 1/7, −2/9)", "equivalent_wavevectors": 4, "frequency_cm-1": 84, "speed_km_per_s": 6.3, "lifetime_ps": 3.3, "percent_of_heat": 2.3}], "heat_capacity_weighted_anharmonic_linewidth_percent_of_frequency": 5.1, "cubic_forces_at_classical_thermal_displacements_percent_of_harmonic": 21, "four_phonon_percent_of_heat_carrying_phonons_scattering": 14, "tunnelling_percent_of_conductivity": 29}, "structure": {"cell": {"a": 5.487, "b": 5.655, "c": 9.586, "beta": 124.97}, "sites": [["Ca", "4e", 0.2612, 0.0507, 0.7486], ["Sc", "2a", 0, 0, 0], ["Ta", "2d", 0.5, 0, 0.5], ["O", "4e", 0.1598, 0.0337, 0.2573], ["O", "4e", 0.2576, 0.6964, 0.0492], ["O", "4e", 0.3601, 0.2108, 0.0536]], "relaxed_in": "r²SCAN", "starting_structure": "a calculated one from the Materials Project"}, "ground_state": {"method": "r²SCAN", "program": "dft", "energy_above_hull_meV_per_atom": 0, "magnetic_order": "none"}, "notes_on_the_results": {"notes": ["The conductivity would be 14% higher without four-phonon scattering, and unchanged in the relaxation-time approximation.", "Our own correction for the longest sound waves, which phono3py's mesh samples poorly, gives 13% of the conductivity.", "The grains' walls are taken to scatter every phonon. The conductivity in grains includes 0.82 W/(m K) of tunnelling, which was calculated again with the walls' scattering added to the modes' widths. The values by axis within one grain include tunnelling.", "Tunnelling isn't calculated again for the mean values without four-phonon scattering and with one isotope of each element, but is held at 0.81 W/(m K).", "By the fitted force constants, the lowest optical mode at Γ is 95 cm⁻¹, moving the atoms mostly along a, with 66% of its kinetic energy on Ta, 18% on O (11% on O2) and 13% on Ca; and the lowest mode of the waves that double the cell, at q = (0, 0, 1/2), is 74 cm⁻¹, moving the atoms mostly along a, with 55% of its kinetic energy on Ta, 20% on O and 16% on Ca. A mode can be low because its atoms are heavy, so these shares needn't show which atom is held most loosely.", "At 600 K its phonons are strongly damped. Heat then also shifts their frequencies, which is left out, and can change the value by a third or more.", "A separate calculation of its harmonic spectrum, by frozen waves, found no imaginary mode at its own wavevectors."]}, "run_times": {"this_property": ["Drawing of randomly displaced supercells: 2 s on 4 vCPUs (AMD EPYC).", "r²SCAN single point, 68 runs: from 8 s (80 atoms, 4 k-points) to 23 s (100 atoms, 2×2×2 k-mesh) on 16 vCPUs (AMD EPYC), summing to 15 min.", "r²SCAN single point, 6 runs (60 atoms, 6 k-points): 21 to 22 s each on 4 vCPUs (AMD EPYC), summing to 2.1 min.", "r²SCAN DFPT permittivity and Born charges with their ground state (20 atoms, 36 k-points, further k-points of its own for the field's response): 20 s on 16 vCPUs (AMD EPYC).", "phono3py and FourPhonon, phonon Boltzmann transport with three-phonon scattering and randomly sampled four-phonon processes, after a fit of force constants to given forces (20 atoms, 315 three-phonon q-points): 4.7 min on 16 vCPUs (Intel Xeon).", "Together these used 5.5 vCPU-hours."]}}